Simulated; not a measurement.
{"formula": "RuOF", "space_group": "P4_2/m", "property": "band gap and magnetic moments under pressure", "method": {"name": "r²SCAN, from cells of slightly less and more volume with the shape and atoms relaxed, at 0 K", "program": "dft", "known_error": "In our tests of r²SCAN on nine mostly stiff crystals without moments, the gap's dE/d ln V was on average 1.0 eV from the measured one and its dE/dP 7 meV per GPa, though a soft crystal's error per GPa can be many times that, and those tests say nothing of a magnet's slopes."}, "notes": ["The remaining notes are on the crystal's structure and ground state.", "r²SCAN can choose the wrong magnetic order, or give one to a crystal that really has none."], "caution": "Some of these results are doubtful; see the notes after them.", "values": {"gap_slope_with_pressure_meV_per_GPa": -8.2, "gap_slope_with_log_volume_eV": 1.44, "least_direct_gap_slope_with_log_volume_eV": 0.68, "log_moment_slope_with_log_volume": 1.07, "hydrostatic_bulk_modulus_GPa": 175}, "structure": {"cell": {"a": 6.662, "c": 3.118}, "sites": [["Ru", "4j", 0.2281, 0.2352, 0], ["O", "4j", 0.244, 0.9524, 0], ["F", "4j", 0.247, 0.5524, 0]], "relaxed_in": "r²SCAN", "starting_structure": "a calculated one from the Alexandria database"}, "ground_state": {"method": "r²SCAN", "program": "dft", "energy_above_hull_meV_per_atom": 72, "band_gap_eV": 0.35, "magnetic_order": "antiferromagnetic"}, "notes_on_the_results": {"notes": ["With 1% less and more volume (steps of 0.01 in ln V), and the shape and atoms relaxed, in the same magnetic order, the pressure changes by +1.79 and −1.70 GPa, which is a bulk modulus of 175 GPa. Each 1% of volume changes a by 0.43% and c by 0.15%.", "The r²SCAN gap changes by −14 meV when squeezed and by +14 meV when stretched, so dE/d ln V is 1.44 eV and dE/dP is −8.2 meV per GPa.", "The least direct gap changes by −7 meV when squeezed and by +7 meV when stretched, so its dE/d ln V is 0.68 eV and its dE/dP is −3.9 meV per GPa.", "The integral of the spin density's size, which is 0.24 μB per atom, changes by −1.08% when squeezed and by +1.07% when stretched, so d ln m/d ln V is 1.07.", "A slope of under 1 eV in the volume is within the method's error, so even its sign is unsure.", "The remaining notes are on the crystal's structure and ground state.", "Without a U, the gap in r²SCAN of a compound with moments on an open d shell can be several times too narrow.", "The ground state leaves out spin–orbit coupling, which is strong on Ru, and can change or remove the moments, and with them the order and any gap."]}, "run_times": {"this_property": ["r²SCAN relaxation in a fixed cell, 5 runs (24 atoms, 144 k-points, spin-polarised): from 13 s (1 step) to 24 s (5 steps) on 16 vCPUs (AMD EPYC), summing to 93 s.", "r²SCAN single point with band energies, 3 runs (24 atoms, 144 k-points, bands at 55 k-points, spin-polarised): 23 to 31 s each on 16 vCPUs (AMD EPYC), summing to 81 s.", "Together these used 46 vCPU-minutes."]}}